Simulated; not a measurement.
{"formula": "Mg(H2PO4)2·2H2O", "space_group": "P2_1/c", "property": "Bader charges", "method": {"name": "r²SCAN+rVV10, with Bader's analysis of the density", "program": "our DFT code", "known_error": "In our tests on over 100 crystals, our DFT code's and VASP's mean charges of an element differed by 0.01 e in the median, and by about 0.3 e at most, in perchlorates, where our DFT code's match a calculation with all the electrons."}, "notes": ["Sites are numbered by element in the order of the structure's list, and are given only where an element's atoms differ by 0.05 e or more.", "A Bader charge is not an oxidation state: in a salt it's usually smaller, and in an alloy it also counts how the atoms share the space.", "Our own script averages the atoms' charges, and gives any maximum of the density on a bond between two like atoms of a non-metal or metalloid to those atoms.", "The remaining notes are on the crystal's structure and ground state.", "The gap in r²SCAN+rVV10 is typically 20 to 30% too narrow, by our tests."], "values": {"mean_charges_e": {"Mg": 1.79, "H": 0.66, "P": 3.89, "O": -1.48}, "charges_of_unlike_sites_e": {"O1": -1.58, "O2": -1.47, "O3": -1.58, "O4": -1.47, "O5": -1.31}, "mean_basin_volumes_Å3": {"Mg": 4.7, "H": 1.4, "P": 2.8, "O": 16.1}}, "structure": {"cell": {"a": 5.225, "b": 9.89, "c": 8.53, "beta": 123.78}, "sites": [["Mg", "2a", 0, 0, 0], ["H", "4e", 0.1164, 0.2182, 0.5046], ["H", "4e", 0.4021, 0.5759, 0.3361], ["H", "4e", 0.4153, 0.0465, 0.7287], ["H", "4e", 0.4659, 0.6125, 0.1055], ["P", "4e", 0.1019, 0.714, 0.8425], ["O", "4e", 0.0069, 0.163, 0.8519], ["O", "4e", 0.1288, 0.1614, 0.6063], ["O", "4e", 0.1246, 0.6336, 0.3622], ["O", "4e", 0.4229, 0.6471, 0.9834], ["O", "4e", 0.4681, 0.0355, 0.2036]], "relaxed_in": "r²SCAN+rVV10", "starting_structure": "a calculated one from the Materials Project"}, "ground_state": {"method": "r²SCAN+rVV10", "program": "our DFT code", "energy_above_hull_meV_per_atom": 0, "magnetic_order": "none"}, "run_times": {"this_property": ["Our DFT code, r²SCAN+rVV10 single point with Bader charges (42 atoms, 108 k-points): 23 s on 16 vCPUs (AMD EPYC)."]}}